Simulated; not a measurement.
{"formula": "Ba6Te3SeS2", "space_group": "C2/m", "property": "point defect", "of": {"defect": "N on Te's site", "site": ["Te", "4g", 0, 0.3351, 0]}, "method": {"name": "HSE06 supercell at one k-point, with the atoms held where r²SCAN+rVV10 left them after a search in PBEsol, and corrected for its size", "program": "VASP 6.6.1, with our DFT code for the band gap and the permittivities, and pydefect 0.10.1 for the correction"}, "notes": ["Charges from +1 to −1 were calculated, in a supercell of 48 atoms whose images lie 12.6 Å apart. There, at one mean-value k-point, away from Γ, VASP relaxed 13 defect structures with PBEsol, and then, with r²SCAN+rVV10, the best at each charge that the defect held. A relaxation stops, often at its first step in the second functional, once it is predicted to gain under 4 meV more in the first or 8 meV in the second, and that gain is counted. One that runs out of steps may have up to 50 meV left. The size correction (after Kumagai and Oba) uses a static permittivity of 12.1 to 12.3 by axis. Of two sites it is on the one that is lowest at a charge of −1, by 0.01 eV in PBEsol. Its other charges were started only there, and on another site its levels may differ.", "Each charge's spin was chosen at a k-point that splits degenerate levels, and in PBEsol unless another came close there, so a higher one may be the true one. Only the nearest neighbours are listed, so longer bonds may be left out.", "The remaining notes are on the crystal's structure and ground state.", "The gap in r²SCAN+rVV10 is typically 20 to 30% too narrow, by our tests.", "With spin–orbit coupling a gap in r²SCAN+rVV10 is usually too narrow, so it needn't be nearer the real one than the gap without."], "structure": {"cell": {"a": 8.233, "b": 14.259, "c": 8.277, "beta": 109.37}, "sites": [["Ba", "4i", 0.2376, 0, 0.729], ["Ba", "8j", 0.246, 0.3306, 0.73], ["Te", "2a", 0, 0, 0], ["Te", "4g", 0, 0.3351, 0], ["Se", "2d", 0, 0.5, 0.5], ["S", "4h", 0, 0.167, 0.5]], "relaxed_in": "r²SCAN+rVV10", "starting_structure": "a calculated one from the Alexandria database"}, "values": {"host_band_gap_eV": 2.35, "stable_charges": [1, 0, -1], "transition_levels": [{"charges": "+1/0", "above_valence_band_eV": 0.75, "below_conduction_band_eV": 1.6}, {"charges": "0/-1", "above_valence_band_eV": 1.39, "below_conduction_band_eV": 0.96}]}, "ground_state": {"method": "r²SCAN+rVV10", "program": "our DFT code", "energy_above_hull_meV_per_atom": 26, "magnetic_order": "none"}, "notes_on_the_results": {"notes": ["VASP then ran HSE06 on three of the defect's structures and on the perfect cell, with the atoms held. Those are the states that were stable in r²SCAN or might become so, and the hybrid hasn't tested any other charge. The valence-band top is the perfect cell's highest level, moved by r²SCAN's step from its k-point to the true top, and the gap of 2.3 eV is HSE06's by our DFT code. These values leave out spin–orbit coupling, which narrows the ground state's gap by 0.23 eV.", "As the Fermi level rises through the gap, the defect's charge goes from +1 to 0, then −1. (+1/0) lies 0.75 eV above the valence-band top and 1.60 eV below the conduction-band bottom. (0/−1) lies 1.39 eV above the valence-band top and 0.96 eV below the conduction-band bottom.", "Counting from the valence-band top, the study from r²SCAN+rVV10's energies, in the same gap, has (+1/0) at 0.54 eV; (0/−1) at 1.33 eV.", "At a charge of −1, it has 4 Ba at 2.66 to 2.74 Å, where Te had 6 Ba at 3.44 to 3.48 Å (of which 2 Ba are now 3.84 to 3.91 Å away), and lies 0.5 Å off the site, and 2 Ba atoms have moved 0.7 to 0.9 Å towards the defect's site. At a charge of 0, with one unpaired electron and 89% of the atoms' spin on one N, it has 4 Ba at 2.61 to 3.42 Å, where Te had 6 Ba at 3.44 to 3.48 Å (of which 2 Ba are now 3.79 to 4.00 Å away), and lies 0.6 Å off the site. At a charge of +1, with two unpaired electrons and 95% of the atoms' spin on one N, it has 3 Ba at 3.00 to 3.03 Å, where Te had 6 Ba at 3.44 to 3.48 Å (of which 3 Ba are now 3.90 to 3.94 Å away), and lies 0.6 Å off the site."], "on_the_method": {"known_error": "Only two deep acceptors' levels were checked, which were 0.06 and 0.13 eV deeper than measured."}}, "run_times": {"this_property": ["Our DFT code, r²SCAN single point, 2 runs (12 atoms): 15 s (3×3×3 k-mesh) and 36 s (100 k-points) on 4 vCPUs (AMD EPYC).", "Our DFT code, r²SCAN single point with band energies, 3 runs (12 atoms, 3×3×3 k-mesh): from 11 s (bands at 47 k-points) to 21 s (bands at 75 k-points) on 16 vCPUs (AMD EPYC), summing to 43 s.", "Our DFT code, HSE06 single point with band energies (12 atoms, 3×3×3 k-mesh, bands at 3 k-points): 3.8 min on 16 vCPUs (Intel Xeon).", "Our DFT code, r²SCAN single point with band energies (12 atoms, 36 k-points, bands at 4 k-points): 29 s on 4 vCPUs (Intel Xeon).", "Our DFT code, r²SCAN DFPT Γ-point phonons, permittivity and Born charges with their ground state (12 atoms, 32 k-points, further k-points of its own for the field's response): 98 s on 16 vCPUs (Intel Xeon).", "pydefect, finite-size charge corrections, 13 runs: 1 to 4 s each on 4 vCPUs, summing to 29 s.", "Its runs, timed or not, include those on the perfect crystal, and the semilocal search for the defect's structures."]}}